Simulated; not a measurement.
{"formula": "C4H8Cl4O2Re", "space_group": "C2/c", "property": "electric field gradients and quadrupole couplings", "method": {"name": "r²SCAN+rVV10", "program": "dft", "known_error": "In our tests on 74 crystals, none a known magnet or with a U, 83 quadrupole couplings lay typically 10% from the measured ones, but small ones can be far off, and in four salts with nearly degenerate d orbitals Fe's Mössbauer splittings were mostly 1.6 to 3 times too large."}, "notes": ["The gradients are for atoms at rest. Vzz is the tensor's principal value of largest size. A coupling is the size of eQVzz/h, for the isotope's tabulated quadrupole moment Q (Stone, IAEA, INDC(NDS)-0833, 2021). A site's number counts its element's sites in the structure's order. The gradients are calculated with harder PAW data than usual, which can change the gradients at elements other than Re by about a tenth.", "Spin–orbit coupling is left out, which can move the gradients at and beside Re. In our tests it moved some heavy elements' by next to nothing, and Bi's in Bi₂Se₃ by over half.", "The gradients are those of the magnetic state, whose order, uneven filling of the orbitals or slight distortion can give a site a gradient or an asymmetry that the structure's symmetry forbids. Where it makes a site's atoms differ, the largest is given. An NQR line leaves out the hyperfine field of that order, which would split it.", "Our tests had no ²H. Where water or a CH₃, NH₃ or NH₄ group turns, a measured coupling is an average, and can be far smaller.", "The remaining notes are on the crystal's structure and ground state.", "r²SCAN+rVV10 can choose the wrong magnetic order, or give one to a crystal that really has none."], "caution": "Some of these results are doubtful; see the notes after them.", "values": {"sites": {"Re": {"Vzz_1e21_V_per_m2": 17.0, "asymmetry": 0.07, "Vzz_axis": "towards a neighbouring O", "isotope": "187Re", "quadrupole_coupling_size_MHz": 799, "highest_NQR_line_MHz": 239}, "H1": {"Vzz_1e21_V_per_m2": 2.64, "asymmetry": 0.07, "isotope": "2H", "quadrupole_coupling_size_MHz": 0.182, "highest_NQR_line_MHz": 0.14}, "H2": {"Vzz_1e21_V_per_m2": 2.64, "asymmetry": 0.02, "isotope": "2H", "quadrupole_coupling_size_MHz": 0.182, "highest_NQR_line_MHz": 0.137}, "H3": {"Vzz_1e21_V_per_m2": 2.69, "asymmetry": 0.01, "isotope": "2H", "quadrupole_coupling_size_MHz": 0.186, "highest_NQR_line_MHz": 0.14}, "H4": {"Vzz_1e21_V_per_m2": 2.59, "asymmetry": 0.07, "isotope": "2H", "quadrupole_coupling_size_MHz": 0.179, "highest_NQR_line_MHz": 0.137}, "H5": {"Vzz_1e21_V_per_m2": 2.6, "asymmetry": 0.07, "isotope": "2H", "quadrupole_coupling_size_MHz": 0.179, "highest_NQR_line_MHz": 0.138}, "H6": {"Vzz_1e21_V_per_m2": 2.71, "asymmetry": 0.0, "isotope": "2H", "quadrupole_coupling_size_MHz": 0.187, "highest_NQR_line_MHz": 0.14}, "H7": {"Vzz_1e21_V_per_m2": 2.65, "asymmetry": 0.01, "isotope": "2H", "quadrupole_coupling_size_MHz": 0.183, "highest_NQR_line_MHz": 0.138}, "H8": {"Vzz_1e21_V_per_m2": 2.63, "asymmetry": 0.08, "isotope": "2H", "quadrupole_coupling_size_MHz": 0.182, "highest_NQR_line_MHz": 0.14}, "C1": {"Vzz_1e21_V_per_m2": 5.72, "asymmetry": 0.07}, "C2": {"Vzz_1e21_V_per_m2": 1.0, "asymmetry": 0.76}, "C3": {"Vzz_1e21_V_per_m2": 0.98, "asymmetry": 0.89}, "C4": {"Vzz_1e21_V_per_m2": 5.99, "asymmetry": 0.11}, "O1": {"Vzz_1e21_V_per_m2": -18.5, "asymmetry": 0.61, "isotope": "17O", "quadrupole_coupling_size_MHz": 11.4, "highest_NQR_line_MHz": 3.23}, "O2": {"Vzz_1e21_V_per_m2": -5.54, "asymmetry": 0.17, "isotope": "17O", "quadrupole_coupling_size_MHz": 3.43, "highest_NQR_line_MHz": 1.02}, "Cl1": {"Vzz_1e21_V_per_m2": 17.7, "asymmetry": 0.2, "isotope": "35Cl", "quadrupole_coupling_size_MHz": 35.0, "highest_NQR_line_MHz": 17.6}, "Cl2": {"Vzz_1e21_V_per_m2": 17.9, "asymmetry": 0.13, "isotope": "35Cl", "quadrupole_coupling_size_MHz": 35.4, "highest_NQR_line_MHz": 17.8}, "Cl3": {"Vzz_1e21_V_per_m2": 17.8, "asymmetry": 0.25, "isotope": "35Cl", "quadrupole_coupling_size_MHz": 35.1, "highest_NQR_line_MHz": 17.8}, "Cl4": {"Vzz_1e21_V_per_m2": 17.8, "asymmetry": 0.16, "isotope": "35Cl", "quadrupole_coupling_size_MHz": 35.3, "highest_NQR_line_MHz": 17.7}}}, "structure": {"cell": {"a": 21.562, "b": 7.967, "c": 14.99, "beta": 131.86}, "sites": [["Re", "8f", 0.1394, 0.1689, 0.0073], ["H", "8f", 0.0077, 0.3451, 0.0291], ["H", "8f", 0.0172, 0.2365, 0.1868], ["H", "8f", 0.0538, 0.4435, 0.2421], ["H", "8f", 0.0958, 0.4791, 0.1294], ["H", "8f", 0.1353, 0.0196, 0.23], ["H", "8f", 0.1552, 0.1844, 0.3835], ["H", "8f", 0.1989, 0.3537, 0.3646], ["H", "8f", 0.2297, 0.1247, 0.2933], ["C", "8f", 0.0677, 0.3586, 0.1196], ["C", "8f", 0.0658, 0.3276, 0.2171], ["C", "8f", 0.152, 0.2544, 0.318], ["C", "8f", 0.1652, 0.1415, 0.251], ["O", "8f", 0.1227, 0.228, 0.1361], ["O", "8f", 0.1531, 0.119, 0.9137], ["Cl", "8f", 0.004, 0.1805, 0.6324], ["Cl", "8f", 0.132, 0.1034, 0.5523], ["Cl", "8f", 0.1409, 0.4575, -0.0059], ["Cl", "8f", 0.2217, 0.3215, 0.8209]], "relaxed_in": "r²SCAN+rVV10", "starting_structure": "a measured one from the Crystallography Open Database"}, "ground_state": {"method": "r²SCAN+rVV10", "program": "dft", "energy_above_hull_meV_per_atom": 133, "magnetic_order": "antiferromagnetic", "kind_of_order_is_decided_in_this_method": false}, "notes_on_the_results": {"notes": ["Among the atoms of Re, Vzz lies along 2 different directions.", "By Löwdin's projections, Re's d orbitals hold 4.96 electrons, and dxy + dx²−y² − (dxz + dyz)/2 − dz² is +0.53, with z along the axis of Vzz. These counts move charge from anions to cations, so they compare only between sites with like neighbours, and to about 0.03 electron. A positive imbalance makes Vzz more positive, but uneven p orbitals, which aren't counted, often outweigh it.", "Where the asymmetry is near 1, Vzz's sign and axis say little.", "The remaining notes are on the crystal's structure and ground state.", "Its volume ends 6% smaller than in the measured structure from which it began. The calculation leaves out thermal and zero-point expansion.", "The magnetic order is undecided, since the lowest states are too close to rank with confidence.", "The gap depends on the order: in r²SCAN+rVV10 and on the same k-points, another state, with a net moment of 0.5 μB per formula unit, has a gap that is 0.05 eV narrower.", "Where a spin is spread over several atoms, as here, the gap in r²SCAN+rVV10 was typically about half of HSE06's in our tests."]}, "run_times": {"this_property": ["r²SCAN+rVV10 single point with electric field gradients (76 atoms, 45 k-points, spin-polarised, 800 eV cutoff): 11 min on 16 vCPUs (Intel Xeon).", "r²SCAN+rVV10 single point (76 atoms, 45 k-points, spin-polarised): 4.4 min on 16 vCPUs (Intel Xeon).", "Together these used 4.1 vCPU-hours."]}}